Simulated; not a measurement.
{"material": "Sr(111) on WB(110) (α-MoB structure)", "family": "metal films on borides", "design": {"metal": "Sr(111)", "substrate": "WB(110)"}, "interface": "Sr(111) on WB(110) (α-MoB structure)", "metal_structure": "fcc", "model": "A clean film on a clean face, at 0 K. It is strained to a common cell with at least six of its atoms to a layer, and never to a smaller one or a multiple of that, even where the two lattices match, so it usually meets the face at many different sites. The work of adhesion is the work to part them, or twice the metal's surface energy if that is less. The contact angle follows from it by the Young–Dupré equation.", "method": "r²SCAN+rVV10 with PAW at 450 eV, in the DFT code. The learned potential PET-MAD searched for the face's reconstruction and the film's placing, and DFT relaxed the lowest that it found, with the ceramic's lower half held and the film's outer layers rigid. There is no dipole correction. Each material's crystal and surface energy, and an insulator's band edges, were calculated once beforehand, and aren't among this design's timed runs.", "check_against_measurements": {"summary": "The work of adhesion was compared with published wetting, mostly read at second hand (Samsonov 1973, Passerone 2006 and 2007, and others). Nearly all is of liquid drops, whose works were divided by 0.78, the median ratio of the liquids' measured tensions to the calculated surface energies. On 18 pairs, changes were 1.21 J/m² off, against 1.36 for predicting none. All 18 were calculated to wet fully, though 13 were measured at over 90°, perhaps on oxidised faces. Each value is then twice the metal's surface energy, whatever the substrate. With one disputed pair, Cu on TiB₂, the method is no better than predicting no change. The height is unchecked. Those pairs are all on TiB₂, ZrB₂ and HfB₂, so the other borides are unchecked, as are films of Sb, Bi and compounds.", "properties": {"work of adhesion": {"bar": "missed, with an error in a change of 1.21 J/m² where at most 0.45 was allowed, and 55% of signs right where 80% were needed", "least_change_taken_as_resolved": "1.3 J/m²"}}}, "caution": "Some of these results are doubtful; see the notes after them.", "work_of_adhesion_J_per_m2": 0.86, "work_to_part_J_per_m2": 2.12, "work_to_part_before_sides_relax_J_per_m2": 2.35, "work_to_part_by_PET_MAD_J_per_m2": 1.79, "given_back_as_sides_relax_J_per_m2": {"film": 0.13, "ceramic": 0.1}, "contact_angle_degrees": 0, "metal_surface_energy_J_per_m2": 0.43, "ceramic_surface_energy_mean_of_both_faces_J_per_m2": 2.87, "first_layer_above_highest_ceramic_atom_angstrom": 2.27, "first_layer_to_nearest_ceramic_atom": {"Sr–W": {"least_angstrom": 3.07, "mean_angstrom": 3.32, "film_atoms": 7, "film_atoms_near_the_least": 5, "near_means_within_angstrom": 0.35}, "Sr–B": {"least_angstrom": 2.7, "mean_angstrom": 2.92, "film_atoms": 7, "film_atoms_near_the_least": 5, "near_means_within_angstrom": 0.35}}, "in_the_top_angstrom_of_a_cell_of_the_bare_face": "4 B and 2 W", "area_angstrom2": 111.8, "film_principal_strains": [0.0299, -0.0269], "angle_as_laid_between_film_shortest_in_plane_bond_and_face_shortest_repeat_degrees": 0.0, "k_mesh": [6, 1, 1], "crystals": ["WB is indexed in I41/amd, with a = 3.124 Å, c = 16.869 Å, as DFT relaxed it. It started from the Crystallography Open Database's entry 9008954, which PET-MAD relaxed first."], "structure_relaxed_by_PET_MAD": {"cell_angstrom": [[-1.119, 4.273, 0.0], [-23.918, -8.547, 0.0], [0.0, 0.0, 31.823]], "elements": ["W", "W", "W", "W", "W", "W", "B", "B", "B", "B", "B", "B", "W", "W", "W", "W", "W", "W", "B", "B", "B", "B", "B", "B", "W", "W", "W", "W", "W", "W", "B", "B", "B", "B", "B", "B", "W", "W", "W", "W", "W", "W", "B", "B", "B", "B", "B", "B", "W", "W", "W", "W", "W", "W", "B", "B", "B", "B", "B", "B", "W", "W", "W", "W", "W", "W", "B", "B", "B", "B", "B", "B", "W", "W", "W", "W", "W", "W", "B", "B", "B", "B", "B", "B", "W", "W", "W", "W", "W", "W", "B", "B", "B", "B", "B", "B", "Sr", "Sr", "Sr", "Sr", "Sr", "Sr", "Sr", "Sr", "Sr", "Sr", "Sr", "Sr", "Sr", "Sr", "Sr", "Sr", "Sr", "Sr", "Sr", "Sr", "Sr", "Sr", "Sr", "Sr", "Sr", "Sr", "Sr", "Sr"], "positions_angstrom": [[-23.372, -7.26, 5.686], [-8.173, 1.287, 5.686], [-15.772, -2.986, 5.686], [-16.861, -5.558, 5.686], [-1.662, 2.989, 5.686], [-9.262, -1.284, 5.686], [-18.068, -3.57, 5.5], [-1.749, 0.703, 5.5], [-10.468, 0.703, 5.5], [-23.286, -4.975, 5.501], [-6.967, -0.702, 5.501], [-14.567, -4.975, 5.501], [-21.85, -3.428, 6.635], [-5.532, 0.845, 6.635], [-13.131, -3.428, 6.635], [-19.505, -5.117, 6.636], [-3.186, -0.843, 6.636], [-11.905, -0.843, 6.636], [-19.586, -2.877, 6.113], [-3.267, 1.396, 6.113], [-10.867, -2.877, 6.113], [-21.764, -5.667, 6.105], [-5.445, -1.394, 6.105], [-14.164, -1.394, 6.105], [-23.933, -5.141, 7.755], [-7.615, -0.868, 7.755], [-15.214, -5.141, 7.755], [-17.424, -3.406, 7.755], [-1.105, 0.868, 7.755], [-9.824, 0.868, 7.755], [-17.563, -5.741, 7.761], [-2.363, 2.806, 7.761], [-9.963, -1.468, 7.761], [-22.675, -7.08, 7.761], [-7.475, 1.467, 7.761], [-15.075, -2.806, 7.761], [-21.264, -5.568, 8.805], [-4.945, -1.295, 8.805], [-13.664, -1.295, 8.805], [-20.092, -2.978, 8.805], [-3.774, 1.295, 8.805], [-11.374, -2.978, 8.805], [-18.868, -4.941, 8.805], [-2.549, -0.668, 8.805], [-11.268, -0.668, 8.805], [-22.488, -3.606, 8.805], [-6.17, 0.668, 8.805], [-13.769, -3.606, 8.805], [-23.34, -7.261, 9.969], [-8.135, 1.279, 9.95], [-15.737, -2.976, 9.966], [-16.898, -5.556, 9.964], [-1.7, 2.982, 9.972], [-9.298, -1.287, 9.951], [-18.121, -3.594, 9.982], [-1.807, 0.673, 9.978], [-10.527, 0.67, 9.962], [-23.237, -4.948, 9.984], [-6.911, -0.679, 9.963], [-14.509, -4.941, 9.969], [-21.803, -3.408, 10.983], [-5.49, 0.857, 10.99], [-13.09, -3.409, 11.006], [-19.552, -5.132, 10.986], [-3.228, -0.862, 11.005], [-11.954, -0.863, 10.984], [-19.432, -2.8, 10.994], [-3.106, 1.476, 11.024], [-10.719, -2.807, 10.963], [-21.931, -5.743, 11.0], [-5.608, -1.477, 10.977], [-14.334, -1.473, 11.028], [-23.872, -5.13, 12.143], [-7.555, -0.875, 12.108], [-15.162, -5.084, 12.113], [-17.484, -3.404, 12.132], [-1.16, 0.831, 12.13], [-9.897, 0.862, 12.086], [-17.409, -5.654, 12.593], [-2.313, 2.842, 12.408], [-9.793, -1.372, 12.602], [-22.806, -7.144, 12.569], [-7.582, 1.377, 12.437], [-15.118, -2.817, 12.387], [-21.215, -5.537, 13.089], [-4.955, -1.294, 13.043], [-13.568, -1.247, 13.105], [-20.117, -2.989, 13.094], [-3.862, 1.259, 13.093], [-11.354, -2.982, 13.03], [-18.916, -4.961, 13.186], [-2.626, -0.711, 13.306], [-11.269, -0.68, 13.304], [-22.423, -3.568, 13.175], [-6.153, 0.687, 13.287], [-13.707, -3.552, 13.307], [-13.286, 0.985, 15.965], [-33.645, -3.55, 15.004], [-19.921, -0.646, 15.882], [-15.993, -2.289, 15.026], [-26.65, -1.866, 15.121], [-22.692, -3.542, 15.838], [-29.451, -4.948, 15.984], [-12.62, -0.944, 19.526], [-33.646, -6.257, 19.031], [-19.661, -2.779, 19.434], [-16.663, 0.206, 19.072], [-26.593, -4.417, 19.16], [-23.675, -1.471, 19.348], [-30.75, -3.17, 19.428], [-14.151, 1.023, 22.822], [-10.094, -0.198, 22.822], [-21.145, -0.809, 22.822], [-17.088, -2.03, 22.822], [-28.138, -2.64, 22.822], [-24.082, -3.861, 22.822], [-31.076, -5.693, 22.822], [-11.82, 1.633, 26.324], [-32.801, -3.861, 26.324], [-18.813, -0.198, 26.324], [-14.757, -1.419, 26.324], [-25.807, -2.03, 26.324], [-21.751, -3.251, 26.324], [-28.744, -5.082, 26.324]]}, "structure_relaxed_by_DFT": {"cell_angstrom": [[-1.119, 4.273, 0.0], [-23.918, -8.547, 0.0], [0.0, 0.0, 31.823]], "elements": ["W", "W", "W", "W", "W", "W", "B", "B", "B", "B", "B", "B", "W", "W", "W", "W", "W", "W", "B", "B", "B", "B", "B", "B", "W", "W", "W", "W", "W", "W", "B", "B", "B", "B", "B", "B", "W", "W", "W", "W", "W", "W", "B", "B", "B", "B", "B", "B", "W", "W", "W", "W", "W", "W", "B", "B", "B", "B", "B", "B", "W", "W", "W", "W", "W", "W", "B", "B", "B", "B", "B", "B", "W", "W", "W", "W", "W", "W", "B", "B", "B", "B", "B", "B", "W", "W", "W", "W", "W", "W", "B", "B", "B", "B", "B", "B", "Sr", "Sr", "Sr", "Sr", "Sr", "Sr", "Sr", "Sr", "Sr", "Sr", "Sr", "Sr", "Sr", "Sr", "Sr", "Sr", "Sr", "Sr", "Sr", "Sr", "Sr", "Sr", "Sr", "Sr", "Sr", "Sr", "Sr", "Sr"], "positions_angstrom": [[-23.372, -7.26, 5.686], [-8.173, 1.287, 5.686], [-15.772, -2.986, 5.686], [-16.861, -5.558, 5.686], [-1.662, 2.989, 5.686], [-9.262, -1.284, 5.686], [-18.068, -3.57, 5.5], [-1.749, 0.703, 5.5], [-10.468, 0.703, 5.5], [-23.286, -4.975, 5.501], [-6.967, -0.702, 5.501], [-14.567, -4.975, 5.501], [-21.85, -3.428, 6.635], [-5.532, 0.845, 6.635], [-13.131, -3.428, 6.635], [-19.505, -5.117, 6.636], [-3.186, -0.843, 6.636], [-11.905, -0.843, 6.636], [-19.586, -2.877, 6.113], [-3.267, 1.396, 6.113], [-10.867, -2.877, 6.113], [-21.764, -5.667, 6.105], [-5.445, -1.394, 6.105], [-14.164, -1.394, 6.105], [-23.933, -5.141, 7.755], [-7.615, -0.868, 7.755], [-15.214, -5.141, 7.755], [-17.424, -3.406, 7.755], [-1.105, 0.868, 7.755], [-9.824, 0.868, 7.755], [-17.563, -5.741, 7.761], [-2.363, 2.806, 7.761], [-9.963, -1.468, 7.761], [-22.675, -7.08, 7.761], [-7.475, 1.467, 7.761], [-15.075, -2.806, 7.761], [-21.264, -5.568, 8.805], [-4.945, -1.295, 8.805], [-13.664, -1.295, 8.805], [-20.092, -2.978, 8.805], [-3.774, 1.295, 8.805], [-11.374, -2.978, 8.805], [-18.868, -4.941, 8.805], [-2.549, -0.668, 8.805], [-11.268, -0.668, 8.805], [-22.488, -3.606, 8.805], [-6.17, 0.668, 8.805], [-13.769, -3.606, 8.805], [-23.351, -7.26, 9.959], [-8.148, 1.275, 9.95], [-15.754, -2.978, 9.964], [-16.886, -5.553, 9.959], [-1.683, 2.985, 9.96], [-9.284, -1.286, 9.943], [-18.108, -3.59, 10.004], [-1.797, 0.674, 9.972], [-10.508, 0.674, 9.978], [-23.244, -4.949, 10.0], [-6.918, -0.686, 9.962], [-14.521, -4.942, 9.97], [-21.792, -3.399, 10.957], [-5.481, 0.848, 10.975], [-13.095, -3.401, 10.987], [-19.563, -5.137, 10.955], [-3.227, -0.869, 10.988], [-11.966, -0.864, 10.962], [-19.453, -2.802, 10.989], [-3.108, 1.475, 11.015], [-10.742, -2.812, 10.954], [-21.898, -5.735, 10.988], [-5.59, -1.49, 10.986], [-14.334, -1.473, 11.026], [-23.851, -5.113, 12.147], [-7.543, -0.858, 12.104], [-15.168, -5.062, 12.115], [-17.498, -3.42, 12.156], [-1.149, 0.808, 12.117], [-9.896, 0.852, 12.104], [-17.353, -5.652, 12.77], [-2.325, 2.809, 12.377], [-9.71, -1.359, 12.751], [-22.875, -7.152, 12.752], [-7.54, 1.399, 12.398], [-15.087, -2.781, 12.385], [-21.232, -5.551, 13.12], [-4.925, -1.313, 13.072], [-13.543, -1.228, 13.114], [-20.128, -2.978, 13.118], [-3.847, 1.258, 13.114], [-11.328, -2.954, 13.03], [-18.935, -4.971, 13.14], [-2.605, -0.722, 13.279], [-11.261, -0.684, 13.27], [-22.424, -3.563, 13.152], [-6.125, 0.677, 13.25], [-13.684, -3.527, 13.287], [-13.259, 1.129, 15.98], [-33.552, -3.501, 15.064], [-19.881, -0.654, 15.836], [-15.989, -2.255, 15.095], [-26.458, -1.754, 15.092], [-22.488, -3.464, 15.873], [-29.282, -4.772, 15.989], [-12.671, -0.894, 19.525], [-33.684, -6.238, 19.086], [-19.635, -2.771, 19.404], [-16.682, 0.258, 19.102], [-26.584, -4.429, 19.167], [-23.68, -1.476, 19.385], [-30.768, -3.157, 19.431], [-14.176, 1.022, 22.841], [-10.119, -0.199, 22.841], [-21.169, -0.81, 22.841], [-17.113, -2.031, 22.841], [-28.163, -2.641, 22.841], [-24.106, -3.862, 22.841], [-31.1, -5.694, 22.841], [-11.844, 1.632, 26.343], [-32.825, -3.862, 26.343], [-18.838, -0.199, 26.343], [-14.782, -1.42, 26.343], [-25.832, -2.031, 26.343], [-21.775, -3.252, 26.343], [-28.769, -5.083, 26.343]]}, "work_of_adhesion_is_capped": "The calculated work to part is larger than the metal's own work of cohesion, so the work of adhesion is the latter. The work to part is the interface's, and a margin of under about 0.1 J/m² doesn't settle which would break first.", "notes_on_the_results": {"warnings": ["The first layer's atoms have moved sideways against one another by 0.5 Å in rms, so that layer has turned or rearranged under the rest of the film, and the results are for that structure. In PET-MAD this placing takes 1.79 J/m² to part, against a median of 1.79 for all 16."]}, "run_times": ["search of a film's placings with PET-MAD (124 atoms): 88 s on 16 vCPUs (Intel Xeon).", "r²SCAN+rVV10 relaxation of a slab, 5 runs (28 to 124 atoms): 41 to 431 s each on 16 vCPUs (AMD EPYC, Intel Xeon)."]}